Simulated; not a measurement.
{"formula": "CrMnAlB2", "space_group": "Amm2", "property": "orbital make-up of the electronic states", "method": {"name": "r²SCAN, with Löwdin's projections of the states", "program": "our DFT code", "known_error": "In our tests on 61 crystals, our DFT code and VASP agreed within 0.05 eV on a centre and 1 point on a share nine times in ten, but another choice of orbitals often changes a share by 10 to 60% of itself, and typically moves a centre by 0.1 eV, or by 0.3 for an early metal's d and 0.7 for a metal's p."}, "notes": ["Our DFT code projects the states on free atoms' orbitals, made orthogonal by Löwdin's method, and our own script averages over energy, so counts and shares are approximate.", "A shell's centre is the mean energy of the middle 80% of its filled states, over all its element's atoms, and its marks are the means around their 10% and 90% points. Its count includes its share of the bonds, so a formally empty shell has one too.", "Energies are from the Fermi level, and states are counted down to −12 eV, or −17 for Cr 3d, Al 3p and B 2p. A shell may have gaps between its marks, so its centre is a mean and needn't be a level. Weight in a distant band can pull a mark far out, and the centre too.", "Densities of states are of both spins, and are converged to about 5%, except beside narrow peaks and in dips. Those at the Fermi level are averaged over about 0.1 eV, so beside a steep edge they take in its tail.", "The rest of the states lies in shells that aren't named, such as most elements' outer s, or in no orbital, as between the atoms. Most metals' empty p shells aren't projected on, so their neighbours' counts and shares take in part of that weight.", "The remaining notes are on the crystal's structure and ground state.", "r²SCAN puts the magnetic metals Cr, Fe and Co too low in energy beside many of their compounds, so one that has been made can seem unstable, most of all where that element is among its competing phases.", "r²SCAN can give a metal moments that are too large, or that the real one lacks, and can choose the wrong order."], "caution": "The crystal's structure or ground state is in some doubt; see the notes after the results.", "values": {"filled_shells": {"Cr 3d": {"electrons_per_atom": 5.3, "centre_eV": -2.54, "lower_mark_eV": -6.5, "upper_mark_eV": -0.6}, "Mn 3d": {"electrons_per_atom": 5.9, "centre_eV": -2.65, "lower_mark_eV": -5.6, "upper_mark_eV": -0.7}, "Al 3p": {"electrons_per_atom": 2.1, "centre_eV": -4.54, "lower_mark_eV": -9.3, "upper_mark_eV": -1.8}, "B 2p": {"electrons_per_atom": 2.6, "centre_eV": -5.65, "lower_mark_eV": -10.1, "upper_mark_eV": -2.4}}, "states_at_the_fermi_level_per_eV_per_atom": 0.39, "mean_states_per_eV_per_atom_in_ranges_from_the_fermi_level": {"−1.5 to 0 eV": 0.58, "−0.3 to 0 eV": 0.35, "0 to 0.3 eV": 0.36, "0 to 1.5 eV": 0.53}, "shares_at_the_fermi_level_percent": {"Mn 3d": 41, "Cr 3d": 41, "B 2p": 8, "Al 3p": 5, "the rest": 5}, "states_at_the_fermi_level_per_eV_per_atom_of_its_element": {"Cr 3d": 0.79, "Mn 3d": 0.8, "Al 3p": 0.11, "B 2p": 0.078}}, "structure": {"cell": {"a": 2.948, "b": 2.906, "c": 10.958}, "sites": [["Cr", "2a", 0, 0, 0], ["Mn", "2a", 0, 0, 0.2963], ["Al", "2b", 0.5, 0, 0.6484], ["B", "2b", 0.5, 0, 0.444], ["B", "2b", 0.5, 0, 0.855]], "relaxed_in": "r²SCAN", "starting_structure": "a calculated one from the Open Quantum Materials Database"}, "ground_state": {"method": "r²SCAN", "program": "our DFT code", "energy_above_hull_meV_per_atom": 7, "magnetic_order": "antiferromagnetic"}, "notes_on_the_results": {"notes": ["Within 1.5 eV of the Fermi level the density of states, per eV and atom and averaged over about 0.1 eV, is highest (0.85) at −1.35 eV. It stays above half of that from −1.88 to −0.38 eV, which reaches beyond those 1.5 eV. Within 1.5 eV of the Fermi level it is lowest (0.32) at +0.20 eV.", "The remaining notes are on the crystal's structure and ground state.", "In its magnetic order, a distortion strains the crystal by up to 0.2% and shifts atoms by up to 0.01 Å, which is averaged out in the structure that is given."]}, "run_times": {"this_property": ["Our DFT code, r²SCAN single point with density of states (10 atoms, 588 k-points, 3,168-point k-mesh for the density of states, spin-polarised): 2.1 min on 16 vCPUs (AMD EPYC)."]}}